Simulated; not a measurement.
{"formula": "Na3PO4", "space_group": "Pmn2_1", "property": "effective masses", "method": {"name": "r²SCAN without spin–orbit coupling or phonons, as the bare bands' conductivity masses, averaged over each edge's carriers at 300 K", "program": "The DFT code and BoltzTraP2 26.3.1", "known_error": "We have no test on bands as narrow as its holes', whose masses depend strongly on the functional, and whose real carriers often hop as small polarons, while in our tests the electrons' masses of 12 semiconductors were 8% off HSE06's."}, "notes": ["A carrier's mass is the harmonic mean over directions.", "The distance to the next band is the least at one k-point, among the states within 0.1 eV of the edge.", "Values are capped at 50 mₑ. A heavier mass is only rough, and the interpolation's noise can make it far too light.", "Coordinates of k are in the reciprocal axes of the conventional cell.", "The remaining notes are on the crystal's structure and ground state.", "The gap in r²SCAN is typically 20 to 30% too narrow, by our tests."], "structure": {"cell": {"a": 6.812, "b": 5.873, "c": 5.418}, "sites": [["Na", "2a", 0, 0.1462, 0], ["Na", "4b", 0.2439, 0.3218, 0.4973], ["P", "2a", 0, 0.8186, 0.4886], ["O", "2a", 0, 0.0692, 0.5781], ["O", "2a", 0, 0.812, 0.2038], ["O", "4b", 0.1868, 0.6956, 0.5843]], "relaxed_in": "r²SCAN", "starting_structure": "a calculated one from the Materials Project"}, "values": {"electron_mass_mₑ": 0.53, "electron_masses_by_direction_mₑ": {"along b": 0.51, "along a": 0.53, "along c": 0.54}, "electron_density_of_states_mass_mₑ": 0.52, "effective_density_of_conduction_states_at_300_K_per_cm3": 9.5e+18, "conduction_bottom_at": "Γ", "distance_to_the_next_conduction_band_eV": 2.25, "hole_mass_mₑ": 20, "hole_masses_by_direction_mₑ": {"along a": 11, "along c": 21, "along b": "over 50"}, "hole_density_of_states_mass_mₑ": 20, "effective_density_of_valence_states_at_300_K_per_cm3": 2.2e+21, "valence_top_at": "zone-boundary point k = (0, 0.5, 0)", "distance_to_the_next_valence_band_eV": 0.0}, "ground_state": {"method": "r²SCAN", "program": "dft", "energy_above_hull_meV_per_atom": 13, "magnetic_order": "none"}, "notes_on_the_results": {"notes": ["Holes, whose edge lies at the zone-boundary point k = (0, 0.5, 0): 11.4 mₑ along a, 21.4 along c and 60 along b, with a harmonic mean of 19.8. Their density-of-states mass, with all bands and valleys, is 19.6 mₑ. At the edge's own wavevector, the next band lies 0.15 eV lower. Among the states within 0.1 eV of the edge, that vertical distance falls to zero.", "The remaining notes are on the crystal's structure and ground state.", "The crystal lies 13 meV per atom above another structure of this formula, one from the Materials Project in space group P-42_1c."]}, "run_times": {"this_property": ["r²SCAN single point with band energies (16 atoms, 48 k-points, bands at 54 k-points): 22 s on 4 vCPUs (Intel Xeon).", "r²SCAN single point with band energies, 4 runs (16 atoms, 48 k-points): from 17 s (bands at 143 k-points) to 43 s (bands at 320 k-points) on 16 vCPUs (Intel Xeon), summing to 1.7 min.", "BoltzTraP2, band interpolation and Boltzmann transport (16 atoms, 7 bands, 400 irreducible k-points): 6 s on 4 vCPUs (AMD EPYC).", "Together these used 29 vCPU-minutes."]}}